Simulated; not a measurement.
{"formula": "Cu2SiS3", "space_group": "Cmc2_1", "property": "point defect", "of": {"defect": "Si on S's site", "site": ["S", "4a", 0, 0.3448, 0.8429]}, "method": {"name": "HSE06 supercell at one k-point, with the atoms relaxed from where r²SCAN left them after a search in PBEsol, and corrected for its size, with r²SCAN's changes of energy in a larger supercell of 144 atoms", "program": "VASP 6.6.1, with our DFT code for the band gap and the permittivities, and pydefect 0.10.1 for the correction", "known_error": "This sort of defect wasn't checked systematically, but donors' levels deeper than 0.1 eV were 0.3 eV from measured ones on average, and anion vacancies' 0.5 eV; those tests had no larger supercell and no relaxation in the hybrid."}, "notes": ["Only the nearest neighbours are listed, so longer bonds may be left out. An element's sites are numbered in the order in which the structure lists them.", "The remaining notes are on the crystal's structure and ground state.", "r²SCAN puts Cu's and Ag's filled d levels too high, so such a compound's gap is typically 0.6 to 1.1 eV too narrow, and can close."], "caution": "Some of these results are doubtful; see the notes after them.", "structure": {"cell": {"a": 10.912, "b": 6.351, "c": 6.043}, "sites": [["Cu", "8b", 0.1614, 0.1638, 0], ["Si", "4a", 0, 0.3309, 0.471], ["S", "4a", 0, 0.3448, 0.8429], ["S", "8b", 0.1616, 0.177, 0.375]], "relaxed_in": "r²SCAN", "starting_structure": "a calculated one from the Materials Project"}, "values": {"host_band_gap_eV": 2.46, "stable_charges": [0, -1, -2], "further_charges_may_be_stable": true, "transition_levels": [{"charges": "0/-1", "above_valence_band_eV": 0.82, "below_conduction_band_eV": 1.64}, {"charges": "-1/-2", "above_valence_band_eV": 1.85, "below_conduction_band_eV": 0.61}], "capture_of_a_carrier": {"charge_before": 0, "captures": "electron", "zero_phonon_line_eV": 1.64, "relaxation_energy_eV": 0.16, "mean_phonon_energy_meV": 46, "huang_rhys_factor": 3.6, "classical_barrier_to_nonradiative_capture_eV": 3.31, "emission_peak_if_radiative_eV": 1.48, "emission_width_at_300_K_eV": 0.24}}, "ground_state": {"method": "r²SCAN", "program": "our DFT code", "energy_above_hull_meV_per_atom": 8, "magnetic_order": "none"}, "notes_on_the_results": {"notes": ["Charges from 0 to −2 were calculated, in a supercell of 72 atoms whose images lie 10.9 Å apart. There, at one mean-value k-point, away from Γ, VASP relaxed 55 defect structures with PBEsol, and then, with r²SCAN, the best at each charge that the defect held. A relaxation stops, often at its first step in the second functional, once it is predicted to gain under 4 meV more in the first or 8 meV in the second, and that gain is counted. One that runs out of steps may have up to 50 meV left. The size correction (after Kumagai and Oba) uses a static permittivity of 9.0 to 10.6 by axis. Each of two sites of S had its own search through the charges. The numbers here are for the site S1, on which the defect costs least in r²SCAN, to within 0.05 eV, at a charge of 0.", "VASP then relaxed the perfect cell and three of the defect's structures in HSE06, on the same lattice. The perfect cell's atoms moved by up to 0.03 Å, which gained 0.14 eV, and the defect's structures were given the same moves beforehand. The valence-band top is the perfect cell's highest level, moved by r²SCAN's step from its k-point to the true top. The gap of 2.46 eV is HSE06's by our DFT code on r²SCAN's structure, plus the 0.07 eV by which relaxing widened it at the cell's k-point.", "With r²SCAN, VASP also relaxed the states that are stable or nearly so in a larger supercell, of 144 atoms whose images lie 14.0 Å apart, and corrected them likewise. That changed their energies by +0.10 eV at 0, +0.01 eV at −1 and −0.15 eV at −2. HSE06 wasn't run in that cell, and its energies at those charges are given the same changes. A still larger cell might move a level by up to as much again, either way.", "As the Fermi level rises through the gap, the defect's charge goes from 0 to −1, then −2. (0/−1) lies 0.82 eV above the valence-band top and 1.64 eV below the conduction-band bottom. (−1/−2) lies 1.85 eV above the valence-band top and 0.61 eV below the conduction-band bottom. No positive state was found to be stable in the gap.", "Counting from the valence-band top, the study from r²SCAN's energies, in HSE06's gap of 2.39 eV on r²SCAN's structure, has (0/−1) at 1.06 eV; (−1/−2) at 1.90 eV.", "At a charge of −2, it has 2 Si at 2.20 to 2.24 Å and 2 Cu at 2.25 Å, where S had 2 Si at 2.18 to 2.24 Å and 2 Cu at 2.32 Å. At a charge of −1, with one unpaired electron and 68% of the atoms' spin on one Si and two Cu, it has 2 Si at 2.25 to 2.28 Å and 2 Cu at 2.28 to 2.31 Å, where S had 2 Si at 2.18 to 2.24 Å and 2 Cu at 2.32 Å. At a charge of 0, it has 2 Cu at 2.29 to 2.39 Å and 2 Si at 2.31 Å, where S had 2 Si at 2.18 to 2.24 Å and 2 Cu at 2.32 Å.", "The defect's own relaxation in HSE06 gained 0.03 eV at 0, 0.02 eV at −1 and 0.02 eV at −2.", "At a charge of 0 the defect can capture an electron from the conduction-band bottom, which frees 1.64 eV. The atoms then move, by 1.5 amu^½ Å in mass-weighted distance, and give 0.16 eV to phonons, so the emission peaks at 1.48 eV. Of that relaxation, 0.05 eV is the correction for the cell's size, mostly for the ions' polarisation beyond it. The motion and its forces are only those within the cell. By the forces that set off that motion, the phonons' mean energy is 46 meV, and so the Huang–Rhys factor is 3.6. That makes the band 0.20 eV wide at half its height in the cold, and 0.24 eV at 300 K. The two states' parabolas cross 3.3 eV up, which is the classical barrier to capture without light. Any error in HSE06's gap passes into these energies. Stiff modes rule the phonons' mean energy, so the Huang–Rhys factor is a lower bound. In our one test, HSE06 put the emission of C in GaN 0.6 eV too low.", "No run was made at a positive charge, since the search stops where PBEsol shows no level of the defect's own for more holes, so such a state isn't ruled out.", "The levels on the other site are only for information, and are from r²SCAN's energies in the first supercell, counted from HSE06's valence-band top. On S2 it costs 1.08 eV more in mid-gap, and has (+1/0) at 0.76 eV; (0/−1) at 1.51 eV; (−1/−2) at 2.08 eV.", "HSE06 often makes so wide a gap too narrow, by a few tenths of an eV or, in the widest, by over 2 eV, so levels may lie further from one edge or both than is given, and one just inside the true gap may be missed.", "Another form of this crystal is 2 meV per atom lower, so this one may be unstable to a distortion that this supercell can't hold."]}, "run_times": {"this_property": ["Our DFT code, r²SCAN single point (12 atoms, 48 k-points): 7 s on 4 vCPUs (AMD EPYC).", "Our DFT code, HSE06 single point with band energies (12 atoms, 60 k-points, bands at 7 k-points): 1.8 min on 16 vCPUs (AMD EPYC).", "Our DFT code, r²SCAN single point with band energies (12 atoms, 90 k-points, bands at 4 k-points): 15 s on 4 vCPUs (AMD EPYC).", "Our DFT code, r²SCAN DFPT Γ-point phonons, permittivity and Born charges with their ground state (12 atoms, 72 k-points, further k-points of its own for the field's response): 42 s on 16 vCPUs (AMD EPYC).", "pydefect, finite-size charge corrections, 48 runs: 2 to 5 s each on 4 vCPUs, summing to 2.0 min.", "Its runs, timed or not, include those on the perfect crystal, and the semilocal search for the defect's structures."]}}